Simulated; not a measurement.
{"formula": "BaMnSi3O9", "space_group": "P-6c2", "property": "effective masses", "method": {"name": "r²SCAN+U without spin–orbit coupling or phonons, as the bare bands' conductivity masses, averaged over each edge's carriers at 300 K", "program": "The DFT code and BoltzTraP2 26.3.1"}, "notes": ["A carrier's mass is the harmonic mean over directions.", "The distance to the next band is the least at one k-point, among the states within 0.1 eV of the edge.", "The masses are averaged over magnetic domains.", "The moments are held in their order, which a real crystal may have lost at 300 K. Another order, even of nearly the same energy, can halve or double a heavy mass.", "Values are capped at 50 mₑ. A heavier mass is only rough, and the interpolation's noise can make it far too light.", "These masses can depend strongly on the U, and with the same U two codes differed by a quarter in one of our tests. Real carriers in such a crystal may hop as small polarons, which are left out.", "The remaining notes are on the crystal's structure and ground state.", "In our tests on oxides, the gap in r²SCAN with a U missed measured ones by 0.5 eV on average, and was about as often too wide as too narrow.", "r²SCAN+U can choose the wrong magnetic order, or give one to a crystal that really has none."], "caution": "Some of these results are doubtful; see the notes after them.", "structure": {"cell": {"a": 6.584, "c": 9.639}, "sites": [["Ba", "2a", 0, 0, 0], ["Mn", "2c", "1/3", "2/3", 0], ["Si", "6k", 0.4529, 0.0383, 0.25], ["O", "6k", 0.4067, 0.263, 0.25], ["O", "12l", 0.1009, 0.4266, 0.1103]], "relaxed_in": "r²SCAN+U (U = 1.7 eV on Mn)", "starting_structure": "a guess, made by putting other elements into another crystal's structure, and relaxing or resizing it with learned potentials"}, "values": {"electron_mass_mₑ": 48, "electron_masses_by_direction_mₑ": {"in the ab plane": "over 50", "along c": 29}, "electron_density_of_states_mass_mₑ": 18, "effective_density_of_conduction_states_at_300_K_per_cm3": 2e+21, "distance_to_the_next_conduction_band_of_its_spin_eV": 0.0, "hole_mass_mₑ": 3.6, "hole_masses_by_direction_mₑ": {"in the ab plane": 7.9, "along c": 1.7}, "hole_density_of_states_mass_mₑ": 7.9, "effective_density_of_valence_states_at_300_K_per_cm3": 5.6e+20, "distance_to_the_next_valence_band_of_its_spin_eV": 0.0}, "ground_state": {"method": "r²SCAN+U", "program": "dft", "energy_above_hull_meV_per_atom": 0, "magnetic_order": "antiferromagnetic"}, "notes_on_the_results": {"notes": ["Electrons: 70 mₑ in the ab plane and 29.2 along c, with a harmonic mean of 47.9. Their density-of-states mass, with all bands and valleys, is 18.4 mₑ. At the edge's own wavevector, the next band of its spin lies 0.04 eV higher. Among the states within 0.1 eV of the edge, that vertical distance falls to zero.", "The magnetic cell is twice as large as the crystal's primitive cell. That folds the bands, so the next band can be the same one, brought from another wavevector."], "on_the_method": {"known_error": "We have no test on magnets or on bands as narrow as its electrons' and holes', whose masses depend strongly on the functional and the U, and whose real carriers often hop as small polarons."}}, "run_times": {"this_property": ["r²SCAN+U single point with band energies, 8 runs (56 atoms, 72 k-points, spin-polarised): from 61 s (bands at 1 k-point) to 11 min (bands at 160 k-points) on 16 vCPUs (AMD EPYC), summing to 41 min.", "BoltzTraP2, band interpolation and Boltzmann transport (56 atoms, 28 bands, 240 irreducible k-points): 6 s on 4 vCPUs (Intel Xeon).", "Together these used 11 vCPU-hours."]}}